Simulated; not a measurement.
{"title": "On fluorinated monoclinic ZrO₂(-111), with 18.0 F per nm², one Zr atom takes 1 PMe₃", "sort": "ligand addition", "process": "A model of a step in thermal atomic layer etching. Materials and reagents are varied systematically, so this pair needn't be a known or workable etch.", "surface": "fluorinated monoclinic ZrO₂(-111), with 18.0 F per nm². The reacting atom is one of the top Zr atoms, chosen for its bonds to F. As prepared it has 5 F and 3 O as neighbours, of which 1 F is terminal. But the starting surface here is a rebuilt form that a search found, 0.85 eV below the prepared one in r²SCAN+rVV10, in which the Zr atom has already come out onto the surface, 6.4 Å from its site, and has 6 F as neighbours. An O and an F have also traded sites 8 Å from that atom, which gives 0.2 eV of that gain.", "notation": "Each energy is that of its equation's right side less the left, so it's negative where energy is released. What isn't in square brackets is a gas. PMe₃ is trimethylphosphine.", "series": [{"series": "On fluorides and fluorinated surfaces, a metal atom takes 1 PMe₃", "what_changes": "the surface", "here": "fluorinated monoclinic ZrO₂(-111), with 18.0 F per nm²"}, {"series": "On fluorinated monoclinic ZrO₂(-111), with 18.0 F per nm², one Zr atom takes 1 of a neutral base", "what_changes": "the ligand", "here": "PMe₃"}, {"series": "On fluorinated monoclinic ZrO₂(-111), with 18.0 F per nm², one Zr atom takes one PMe₃ after another", "what_changes": "their number", "here": 1}], "method": {"slab": "The slab was cut from the bulk crystal, with 3 trilayers, of which the lowest is held. Some of the top layer's O were each exchanged for two F, at places that were sought with the learned potential PET-MAD and ranked in r²SCAN+rVV10. That layer is an oxyfluoride, with about a quarter of the F below the surface. Its back has the same ending, which is held too. For this record DFT relaxed all but the 48 held atoms of the slab's 132 (Zr₃₆O₄₈F₄₈), in a periodic cell of 11.97 by 12.18 Å at 114° (1.33 nm²) that is 30 Å high.", "dft": "Plane-wave PAW DFT in our DFT code, with a cutoff of 570 eV (around which the plane waves fade out), the Γ point alone, Gaussian smearing of 0.02 eV and a dipole correction. Each gas is one molecule in a box, at the same cutoff. Structures were converged on r²SCAN+rVV10's own forces, to 0.03 eV/Å unless a doubt says otherwise, by our optimiser, in which a learned potential only chooses the next point. Each energy is then a single point with a search for lower electronic states, magnetic ones included. The values in HSE06-D3(BJ), rev-vdW-DF2, RPBE and ωB97M-V are such single points on r²SCAN+rVV10's structures, and not those methods' own minima or saddles. RPBE has no dispersion term, so can put a state that dispersion binds, as it does a large adsorbed molecule, far too high.", "search": "Each changed surface was searched with the potential PET-MAD-S 1.6, learned from r²SCAN without spin, with D3(BJ) added, in 528 to 768 relaxations from random starts, short hot dynamics, ligands placed anew and hops of anions. Only forms in which every ligand is whole and bonded to the reacting atom, and no other metal atom has moved by over 1.6 Å, were counted. Those counts include a deeper search, from new starts and with more moves of anions, for the starting surface, the surface with 1 PMe₃ on its Zr atom and the surface without its Zr atom and 4 F. The prepared surface stays the start unless DFT puts another form over 0.1 eV lower. For the surface with 1 PMe₃ on its Zr atom, DFT also relaxed a form that was found from another start, or on the matching slab of Hf. A further search began from a form of the state before that DFT had relaxed. The vacancy was also searched without the limit on moves, which found nothing over 0.1 eV below the given form. More starts were then made from these states' forms and their relatives' (with other ligands, or more or fewer, on this slab or a like one), and most were first relaxed and ranked with a second learned potential. Such a start led DFT to the given form of [the starting surface], [the surface with 1 PMe₃ on its Zr atom] and [the surface without its Zr atom and 4 F]. This record's counts and times leave out that ranking, and the starts that weren't kept. Molecules' shapes and spins were searched with the learned potential OrbMol-v2. DFT relaxed the lowest one or few of each, and its own lowest is given. A lower form may exist."}, "known_errors": ["This sort of step hasn't been checked against measurements on surfaces.", "A search with twice the effort and another seed led DFT to a form of one of the changed surfaces over 0.1 eV lower in 11 of 46 repeated cases (by up to 1.33 eV). Those repeats were made without any deeper search. On halides, slabs with 1.5 to 2.1 times the atoms changed 12 cases' energies by 0.076 eV on average (2.1% of their mean size), and by at most 0.22. VASP, on the same structures and where it found the same total moments, changed 26 cases' energies by 0.035 eV on average (1.3% of their mean size), and by at most 0.18. A finer k-mesh changed 24 cases' energies by 0.007 eV on average (0.2% of their mean size), and by at most 0.08.", "With two or more ligands on the atom, one search alone can miss a far lower form. ", "Molecules and crystals passed our check of the changes between like cases, against measured or tabulated enthalpies, which include the vibrations that these energies lack. r²SCAN+rVV10's mean errors, with their shares of the enthalpies' mean size, were 0.17 eV (5%) for 19 sublimations of halides, 0.10 eV (9%) for 13 gaseous dimers and adducts, 0.31 eV (33%) for 9 gas reactions that each exchange two to four F for Cl (half of it from InF₃ alone) and 0.33 eV (35%) for 4 reactions that form gaseous acetylacetonates. In the first two groups its values mostly lie above the enthalpies. On r²SCAN+rVV10's structures the four shares were 4, 8, 50 and 52% in HSE06-D3(BJ); 11, 10, 39 and 46% in rev-vdW-DF2; 43, 42, 41 and 53% in RPBE; 4, 5, 35 and 24% in ωB97M-V.", "Energies are electronic ones, extrapolated to no smearing, with no zero-point, thermal or entropy terms and no spin–orbit coupling. They hold for this slab and coverage, and the slab's size wasn't varied for this case.", "These are differences between minima. No barrier was calculated, nor any decomposition of the ligands, and each gas is the one written molecule, though some would condense or form larger ones."], "doubts": ["Some of these results are doubtful; see the notes after them."], "values": [{"quantity": "energy to take up the last ligand", "definition": "[the starting surface] + PMe₃ → [the surface with 1 PMe₃ on its Zr atom]", "eV": {"r²SCAN+rVV10": -1.61, "HSE06-D3(BJ)": -1.68, "rev-vdW-DF2": -1.3, "RPBE": 0.09, "ωB97M-V": -1.65}, "agreement": "The 4 methods with dispersion agree on the sign, and span 0.38 eV, or 24% of r²SCAN+rVV10's value. RPBE, without dispersion, has the opposite sign to r²SCAN+rVV10."}, {"quantity": "energy for the atom to leave with its ligands", "definition": "[the surface with 1 PMe₃ on its Zr atom] → [the surface without its Zr atom and 4 F] + ZrF₄(PMe₃)", "eV": {"r²SCAN+rVV10": 3.35, "HSE06-D3(BJ)": 3.23, "rev-vdW-DF2": 2.61, "ωB97M-V": 3.49}}, {"quantity": "energy for the atom to leave as its plain halide", "definition": "[the starting surface] → [the surface without its Zr atom and 4 F] + ZrF₄", "eV": {"r²SCAN+rVV10": 2.66, "HSE06-D3(BJ)": 2.46, "rev-vdW-DF2": 2.09, "RPBE": 0.89, "ωB97M-V": 2.71}, "agreement": "The 4 methods with dispersion agree on the sign, and span 0.62 eV, or 23% of r²SCAN+rVV10's value. RPBE, without dispersion, has the same sign as r²SCAN+rVV10."}, {"quantity": "energy of the whole removal from this site", "definition": "[the starting surface] + PMe₃ → [the surface without its Zr atom and 4 F] + ZrF₄(PMe₃)", "eV": {"r²SCAN+rVV10": 1.74, "HSE06-D3(BJ)": 1.55, "rev-vdW-DF2": 1.31, "RPBE": 0.37, "ωB97M-V": 1.84}, "agreement": "The 4 methods with dispersion agree on the sign, and span 0.53 eV, or 30% of r²SCAN+rVV10's value. RPBE, without dispersion, has the same sign as r²SCAN+rVV10."}], "notes": ["In the search for the surface with 1 PMe₃ on its Zr atom, the learned potential met a form 0.24 eV below the given one, in which a ligand broke up or bonded to another atom than a metal's, and which DFT didn't calculate. That form was passed over, so the state may be metastable.", "With 1 PMe₃, 1 of the surface's own O has changed site. That state's energy includes this, on which the methods can differ much.", "With 1 PMe₃, the Zr atom has moved 6.7 Å from its place in the rebuilt surface."], "states": {"about": "All of these are r²SCAN+rVV10's, unless a key names another method. An atom's number is its place in the cell, and a bonded neighbour is any atom within about 1.3 times the sum of the covalent radii. A slab's gap and edges are those of the whole thin slab at its k-points, surface states and underside included, so they aren't the material's own. Where a molecule has no bound empty level, its LUMO is a state of its box. The dipole is the whole cell's, and is positive where its positive end is on top. Numbers differ from state to state. Positions are those of the reacting atom, its ligands and their bonded neighbours, or of the atoms around a vacancy, with the vacuum along +z.", "each": [{"state": "the starting surface", "formula": "Zr₃₆O₄₈F₄₈", "other_starts_relaxed_by_dft_lie_higher_by_eV": [0.19, 0.33, 0.33, 0.37, 0.37, 0.43, 0.43, 0.85], "bonded_neighbours_Å": {"Zr112": "F128 1.89, F131 1.89, F95 1.90, F124 2.22, F130 2.22, F127 2.24"}, "bonds_that_tie_it_to_the_surface_Å": {"Zr112": [2.22, 2.22, 2.24]}, "bader_charges_e": {"Zr112": 2.82}, "gap_eV": {"r²SCAN+rVV10": 4.6, "HSE06-D3(BJ)": 5.74}, "band_edges_from_the_vacuum_eV": {"r²SCAN+rVV10": {"highest_filled": -9.79, "lowest_empty": -5.18}, "HSE06-D3(BJ)": {"highest_filled": -10.65, "lowest_empty": -4.91}}, "dipole_e_Å": -0.2, "positions_Å": "F95 0.27 -3.77 18.82; Zr112 -0.48 -2.16 18.16; F124 -1.20 -0.70 16.65; F127 0.88 -2.41 16.40; F128 -1.99 -1.82 19.26; F130 -1.85 -3.40 16.92; F131 0.73 -0.84 18.77"}, {"state": "the surface with 1 PMe₃ on its Zr atom", "formula": "Zr₃₆PC₃H₉O₄₈F₄₈", "other_starts_relaxed_by_dft_lie_higher_by_eV": [0.13, 0.41, 0.41, 0.51, 0.86, 1.05, 1.11, 1.16, 1.16, 1.16], "bonded_neighbours_Å": {"Zr112": "F101 1.90, F129 1.90, F132 2.09, F128 2.14, F125 2.15, P133 2.76"}, "bonds_that_tie_it_to_the_surface_Å": {"Zr112": [2.09, 2.14, 2.15]}, "ligands'_bonds_to_metal_atoms_Å": ["PMe₃: P133–Zr112 2.76"], "rise_from_its_starting_place_Å": -0.13, "bader_charges_e": {"Zr112": 2.75, "P133": 1.66, "sum over the ligands": 0.25}, "gap_eV": {"r²SCAN+rVV10": 3.54, "HSE06-D3(BJ)": 4.4}, "band_edges_from_the_vacuum_eV": {"r²SCAN+rVV10": {"highest_filled": -7.31, "lowest_empty": -3.77}, "HSE06-D3(BJ)": {"highest_filled": -7.91, "lowest_empty": -3.51}}, "dipole_e_Å": 0.82, "positions_Å": "F101 -5.20 0.43 19.14; Zr112 -5.92 1.79 18.03; F125 -6.65 3.21 16.60; F128 -4.51 1.29 16.49; F129 -6.92 2.72 19.34; F132 -7.22 0.50 17.04; P133 -3.77 3.30 18.87; C134 -3.88 5.11 18.77; C135 -2.14 2.86 18.20; C136 -3.64 2.96 20.66; H137 -3.84 5.42 17.73; H138 -3.06 5.57 19.31; H139 -4.83 5.45 19.19; H140 -2.07 3.20 17.17; H141 -1.36 3.34 18.79; H142 -2.00 1.78 18.23; H143 -2.80 3.52 21.09; H144 -3.48 1.89 20.81; H145 -4.56 3.25 21.15"}, {"state": "PMe₃", "formula": "PC₃H₉", "bader_charges_e": {"P1": 1.6}}, {"state": "the surface without its Zr atom and 4 F", "formula": "Zr₃₅O₄₈F₄₄", "other_starts_relaxed_by_dft_lie_higher_by_eV": [0.06, 0.09, 0.1, 0.12, 0.15, 1.17, 1.21, 1.3, 1.33, 1.37], "bonded_neighbours_Å": {"F123": "Zr105 1.89", "F126": "Zr111 1.89", "F121": "Zr102 1.89", "Zr105": "F123 1.89, F99 2.23, O92 2.12, O109 2.15, O89 2.19, O86 2.23, O79 2.25", "F124": "Zr106 1.90", "Zr112": "F127 1.88, F117 2.12, F100 2.24, F114 2.41, O85 2.06, O109 2.15, O89 2.16", "Zr106": "F124 1.90, F119 2.19, O88 2.11, O108 2.13, O85 2.16, O91 2.25, O80 2.30"}, "gap_eV": {"r²SCAN+rVV10": 4.55, "HSE06-D3(BJ)": 5.69}, "dipole_e_Å": 0.01, "positions_Å": "Zr105 8.45 9.46 14.56; Zr106 14.61 13.20 14.60; Zr112 11.37 10.92 15.24; F121 5.50 10.90 16.69; F123 8.24 9.57 16.44; F124 14.81 12.93 16.47; F126 4.81 7.33 17.01"}, {"state": "ZrF₄(PMe₃)", "formula": "ZrPC₃H₉F₄", "bonded_neighbours_Å": {"Zr1": "F3 1.92, F4 1.92, F5 1.92, F2 1.92, P6 2.87"}, "bader_charges_e": {"Zr1": 2.72, "F2": -0.72, "F3": -0.71, "F4": -0.72, "F5": -0.72, "P6": 1.66}, "homo_lumo_gap_eV": {"r²SCAN+rVV10": 5.3, "HSE06-D3(BJ)": 6.27}, "positions_Å": "Zr1 8.36 7.98 9.73; F2 7.49 7.52 8.07; F3 8.19 6.32 10.67; F4 7.40 9.15 10.91; F5 10.27 8.16 9.69; P6 8.61 10.45 8.30; C7 9.55 10.33 6.74; C8 7.04 11.21 7.78; C9 9.46 11.79 9.20; H10 9.62 11.30 6.24; H11 9.07 9.61 6.08; H12 10.56 9.97 6.96; H13 7.20 12.14 7.23; H14 6.43 11.42 8.66; H15 6.50 10.52 7.14; H16 8.91 12.01 10.11; H17 10.46 11.46 9.47; H18 9.53 12.70 8.60"}, {"state": "ZrF₄", "formula": "ZrF₄", "bonded_neighbours_Å": {"Zr1": "F5 1.90, F3 1.90, F2 1.90, F4 1.90"}, "bader_charges_e": {"Zr1": 2.75, "F5": -0.69}}]}, "notes_on_the_results": {"doubts": ["In the surface with 1 PMe₃ on its Zr atom, 5 atoms that lay over 6 Å from the site have moved by over 0.9 Å, so its energy includes a wider rearrangement, and may depend on the cell."]}, "run_times": ["r²SCAN+rVV10 relaxation in our DFT code, with the learned potential PET-MAD choosing the steps, 41 runs (127 to 145 atoms): 41 to 286 s each on 16 vCPUs (AMD EPYC, AMD EPYC 9755, Intel Xeon).", "r²SCAN+rVV10 single point in our DFT code, with a search for lower electronic states, 41 runs (127 to 145 atoms): 79 to 359 s each on 16 vCPUs (AMD EPYC, AMD EPYC 9755, Intel Xeon, Intel Xeon 6975P-C).", "search for low forms with the learned potential PET-MAD and D3(BJ), 9 runs (127 to 145 atoms): 838 to 5,855 s each on 16 vCPUs (AMD EPYC, Intel Xeon).", "search for low forms with the learned potential PET-MAD and D3(BJ), 2 runs (132 atoms): 2,909 to 4,368 s each on 32 vCPUs (AMD EPYC, Intel Xeon).", "rev-vdW-DF2 single point in our DFT code, with a search for lower electronic states, 4 runs (127 to 145 atoms): 92 to 159 s each on 16 vCPUs (AMD EPYC 9755).", "RPBE single point in our DFT code, with a search for lower electronic states, 4 runs (127 to 145 atoms): 79 to 105 s each on 16 vCPUs (AMD EPYC 9755).", "HSE06-D3(BJ) single point in our DFT code, with a search for lower electronic states, 4 runs (127 to 145 atoms): 18 to 28 s each on one H100.", "ωB97M-V single point in our DFT code, with a search for lower electronic states, 4 runs (127 to 145 atoms): 46 to 61 s each on one H100.", "search for a molecule's low forms with the learned potential OrbMol-v2, 3 runs (5 to 18 atoms): 13 to 49 s each on 8 vCPUs (AMD EPYC, Intel Xeon).", "r²SCAN+rVV10 relaxation of a molecule in our DFT code, with the learned potential OrbMol-v2 choosing the steps, 3 runs (5 to 18 atoms): 17 to 57 s each on 16 vCPUs (AMD EPYC, Intel Xeon).", "r²SCAN+rVV10 single point of a molecule in our DFT code, with a search for lower electronic states, 2 runs (5 to 13 atoms): 38 to 44 s each on 8 vCPUs (AMD EPYC).", "rev-vdW-DF2 single point of a molecule in our DFT code, with a search for lower electronic states, 2 runs (5 to 13 atoms): 20 to 22 s each on 8 vCPUs (AMD EPYC).", "RPBE single point of a molecule in our DFT code, with a search for lower electronic states, 2 runs (5 to 13 atoms): 12 to 13 s each on 8 vCPUs (AMD EPYC).", "HSE06-D3(BJ) single point of a molecule in our DFT code, with a search for lower electronic states (13 atoms): 32 s on 8 vCPUs (AMD EPYC).", "ωB97M-V single point of a molecule in our DFT code, with a search for lower electronic states (13 atoms): 83 s on 8 vCPUs (AMD EPYC).", "r²SCAN+rVV10 single point of a molecule in our DFT code, with a search for lower electronic states (18 atoms): 57 s on 16 vCPUs (AMD EPYC).", "rev-vdW-DF2 single point of a molecule in our DFT code, with a search for lower electronic states (18 atoms): 51 s on 16 vCPUs (Intel Xeon).", "RPBE single point of a molecule in our DFT code, with a search for lower electronic states (18 atoms): 27 s on 16 vCPUs (Intel Xeon).", "HSE06-D3(BJ) single point of a molecule in our DFT code, with a search for lower electronic states (18 atoms): 90 s on 16 vCPUs (AMD EPYC 9755).", "ωB97M-V single point of a molecule in our DFT code, with a search for lower electronic states (18 atoms): 303 s on 16 vCPUs (Intel Xeon).", "HSE06-D3(BJ) single point of a molecule in our DFT code, with a search for lower electronic states (5 atoms): 12 s on one H200.", "ωB97M-V single point of a molecule in our DFT code, with a search for lower electronic states (5 atoms): 14 s on one H200."]}